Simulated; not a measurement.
{"formula": "LiInTe2", "space_group": "I-42d", "property": "an insulator's quasiparticle gap, as photoemission measures it", "method": {"name": "G₀W₀, starting from the crystal as relaxed in r²SCAN+rVV10", "program": "dft", "settings": {"start": "HSE06"}, "as_run": ["G₀W₀ from HSE06, by the DFT code, on the structure that r²SCAN+rVV10 relaxed in the DFT code, with the screening's full dependence on frequency and without spin–orbit coupling or phonons."], "by_quantity": ["band gap, least direct gap: G₀W₀ from HSE06"], "in_general": "One step of many-body perturbation theory corrects a starting functional's band edges for screened exchange and correlation. Excitons, phonons and spin–orbit coupling, which usually lower absorption edges, are left out. Started from r²SCAN it averaged 0.1 eV above 24 simple solids' measured gaps, and started from HSE06 0.3, scattering by 0.2. From r²SCAN, shallow filled d levels left gaps too narrow, by 1.4 eV in CuCl and 0.5 in ZnO, probably partly because our basis is incomplete. The DFT code calculates the quasiparticle levels. Our own scripts extrapolate them in plane waves and k-points, interpolate the corrections onto the crystal's denser bands, and for heavy atoms may estimate spin–orbit coupling from its effect in r²SCAN."}, "notes": ["G₀W₀ from HSE06, by the DFT code, on the structure that r²SCAN+rVV10 relaxed in the DFT code, with the screening's full dependence on frequency and without spin–orbit coupling or phonons."], "structure": {"cell": {"a": 6.441, "c": 12.598}, "sites": [["Li", "4a", 0, 0, 0], ["In", "4b", 0, 0, 0.5], ["Te", "8d", 0.2422, 0.25, 0.125]], "relaxed_in": "r²SCAN+rVV10", "starting_structure": "a calculated one from the Materials Project"}, "values": {"band_gap_by_G₀W₀_from_HSE06_in_eV": 2.87, "least_direct_gap_by_G₀W₀_from_HSE06_in_eV": 2.87, "excess_of_the_least_direct_gap_over_the_band_gap_by_G₀W₀_from_HSE06_in_eV": 0}, "notes_on_the_results": {"notes": ["Band gap by G₀W₀: 2.87 eV, direct, at Γ.", "In HSE06, G₀W₀'s two edge states lie 2.32 eV apart. With bare exact exchange in place of HSE06's exchange and correlation they would lie 7.4 eV apart, so screening takes back 4.5 eV. The quasiparticles' weights Z are 0.78 at the top and 0.80 at the bottom.", "Convergence: 32 k-points, with the screening and the empty bands cut off at 100 eV, give an unconverged 2.83 eV. Extrapolating the mesh, from 16 and 32 points, changes that by +0.02 eV. Extrapolating the basis, by runs with harder PAW files and cutoffs of up to 260 eV on a coarser mesh, from r²SCAN, and by a remainder that is fitted to higher cutoffs in small cells, changes it by +0.01 eV. The numerical error is about ±0.06 eV, mostly from the basis.", "Spin–orbit coupling narrows r²SCAN's gap by 0.25 eV."], "on_the_method": {"caveats": ["The numerical error is about ±0.06 eV, mostly from the basis."], "uncertainty_of_the_calculation": {"band gap": "0.06 eV"}}}, "run_times": {"this_calculation": ["G₀W₀@HSE06 quasiparticle energies with their ground state (8 atoms, 16 k-points, 641 bands, 100 eV screening cutoff): 82 s on 4 vCPUs (AMD EPYC).", "G₀W₀@HSE06 quasiparticle energies with their ground state (8 atoms, 32 k-points, 641 bands, 100 eV screening cutoff): 54 s on 16 vCPUs (AMD EPYC).", "G₀W₀@r²SCAN quasiparticle energies with their ground state, 3 runs (8 atoms, 4 k-points): from 13 s (641 bands, 100 eV screening cutoff) to 40 s (1,314 bands, 165 eV screening cutoff) on 4 vCPUs (AMD EPYC), summing to 74 s.", "G₀W₀@r²SCAN quasiparticle energies with their ground state (8 atoms, 4 k-points, 2,544 bands, 260 eV screening cutoff): 81 s on 16 vCPUs (Intel Xeon).", "r²SCAN+rVV10 single point with band energies (8 atoms, 32 k-points, bands at 5 k-points): 14 s on 4 vCPUs (Intel Xeon Platinum 8259CL).", "r²SCAN single point, 2 runs (8 atoms): 10 s (32 k-points) and 13 s (147 k-points) on 4 vCPUs (Intel Xeon).", "r²SCAN single point with band energies, 2 runs (8 atoms, 32 k-points): 7 s (bands at 3 k-points) and 23 s (bands at 39 k-points) on 4 vCPUs (Intel Xeon).", "r²SCAN+SOC single point with band energies (8 atoms, 32 k-points, with a search for the band edges over many further k-points): 27 s on 4 vCPUs (AMD EPYC 9R45).", "Together these used 53 vCPU-minutes."]}}